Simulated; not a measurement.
{"formula": "Au2TeSe", "space_group": "Cm", "property": "Mössbauer parameters", "of": {"nucleus": "197Au"}, "method": {"name": "r²SCAN+rVV10", "program": "dft", "known_error": "Those of linear gold(I) were 11 to 38% too small, and those of square-planar gold(III) up to 1.9 mm/s off, most of all where the measured one is near zero."}, "notes": ["Spin–orbit coupling is left out, which can move the gradients at and beside Au and Te. In our tests it moved some heavy elements' by next to nothing, and Bi's in Bi₂Se₃ by over half."], "structure": {"cell": {"a": 8.154, "b": 3.872, "c": 6.601, "beta": 108.27}, "sites": [["Au", "2a", 0, 0, 0], ["Au", "2a", 0.4998, 0, 0.4803], ["Te", "2a", 0.176, 0, 0.7325], ["Se", "2a", 0.8364, 0, 0.2561]], "relaxed_in": "r²SCAN+rVV10", "starting_structure": "a calculated one from the Open Quantum Materials Database"}, "values": {"sites": {"Au1": {"isomer_shift_mm_per_s": null, "quadrupole_splitting_mm_per_s": -4.51, "Vzz_1e21_V_per_m2": -42.6, "asymmetry": 0.01, "Vzz_axis": "along its bonds to Se and Te"}, "Au2": {"isomer_shift_mm_per_s": null, "quadrupole_splitting_mm_per_s": 2.77, "Vzz_1e21_V_per_m2": 25.6, "asymmetry": 0.33, "Vzz_axis": "at 89° to its shortest bond (to Se)"}}}, "ground_state": {"method": "r²SCAN+rVV10", "program": "dft", "energy_above_hull_meV_per_atom": 9, "magnetic_order": "none"}, "notes_on_the_results": {"notes": ["The parameters are for atoms at rest. Velocities are for the γ ray of 77.3 keV. The splitting has the sign of eQVzz, for the ground level's tabulated quadrupole moment Q of +547 mb (Stone, IAEA, INDC(NDS)-0833, 2021). A site's number counts its element's sites in the structure's order.", "At Au1 the isomer shift comes out as +2.15 mm/s.", "At Au2 the isomer shift comes out as +2.10 mm/s.", "By Löwdin's projections in the DFT code, Au1's d orbitals hold 9.70 electrons, and dxy + dx²−y² − (dxz + dyz)/2 − dz² is +0.18, with z along the axis of Vzz; Au2's d orbitals hold 9.55 electrons, and dxy + dx²−y² − (dxz + dyz)/2 − dz² is −0.30, with z along the axis of Vzz. These counts move charge from anions to cations, so they compare only between sites with like neighbours, and to about 0.03 electron. A positive imbalance makes Vzz more positive, but uneven p orbitals, which aren't counted, often outweigh it.", "The isomer shift is against a source in Pt, from the density at the nucleus by a straight line that is fitted to the measured shifts of 12 sites. It misses those by nearly a fifth of their range, so the shift isn't given as a value."]}, "run_times": {"this_property": ["r²SCAN+rVV10 single point with electric field gradients (4 atoms, 10,800 k-points): 2.7 min on 16 vCPUs (Intel Xeon).", "r²SCAN+rVV10 single point with electric field gradients on a coarser k-mesh as a check (4 atoms, 4,224 k-points): 3.6 min on 4 vCPUs (Intel Xeon).", "r²SCAN+rVV10 single point (4 atoms, 2,304 k-points): 26 s on 16 vCPUs (AMD EPYC).", "Together these used 65 vCPU-minutes."]}}